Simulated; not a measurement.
{"formula": "Ba3In2P4", "space_group": "Pnnm", "property": "effective masses", "method": {"name": "r²SCAN+rVV10 without spin–orbit coupling or phonons, as the bare bands' conductivity masses, averaged over each edge's carriers at 300 K", "program": "The DFT code and BoltzTraP2 26.3.1", "known_error": "In our tests against HSE06 with spin–orbit coupling, r²SCAN's mean masses were 8% off for the electrons of 12 semiconductors and 13% off for the holes of nine, which were mostly too light."}, "notes": ["A carrier's mass is the harmonic mean over directions.", "The distance to the next band is the least at one k-point, among the states within 0.1 eV of the edge."], "caution": "The crystal's structure or ground state is in some doubt; see the notes after the results.", "structure": {"cell": {"a": 7.395, "b": 16.759, "c": 4.386}, "sites": [["Ba", "2a", 0, 0, 0], ["Ba", "4g", 0.3101, 0.2028, 0], ["In", "4g", 0.1268, 0.4179, 0], ["P", "4g", 0.2221, 0.5664, 0], ["P", "4g", 0.2604, 0.8399, 0]], "relaxed_in": "r²SCAN+rVV10", "starting_structure": "a guess, made by putting other elements into another crystal's structure, and relaxing or resizing it with learned potentials"}, "values": {"electron_mass_mₑ": 0.28, "electron_masses_by_direction_mₑ": {"along c": 0.18, "along a": 0.29, "along b": 0.59}, "electron_density_of_states_mass_mₑ": 0.27, "effective_density_of_conduction_states_at_300_K_per_cm3": 3.5e+18, "conduction_bottom_at": "Γ", "distance_to_the_next_conduction_band_eV": 0.02, "hole_mass_mₑ": 0.49, "hole_masses_by_direction_mₑ": {"along c": 0.22, "along b": 0.68, "along a": 6.2}, "hole_density_of_states_mass_mₑ": 1.2, "effective_density_of_valence_states_at_300_K_per_cm3": 3.1e+19, "valence_top_at": "Γ", "distance_to_the_next_valence_band_eV": 0.06}, "ground_state": {"method": "r²SCAN+rVV10", "program": "dft", "energy_above_hull_meV_per_atom": 11, "magnetic_order": "none"}, "notes_on_the_results": {"notes": ["The remaining notes are on the crystal's structure and ground state.", "The crystal lies 11 meV per atom above another structure of this formula, one from the Materials Project in space group C2/c.", "At its size, the gap in r²SCAN+rVV10 is typically 20 to 40% too narrow, by our tests, and can be under half the real one."]}, "run_times": {"this_property": ["r²SCAN+rVV10 single point with band energies, 6 runs (18 atoms, 48 k-points): from 13 s (bands at 27 k-points) to 46 s (bands at 320 k-points) on 16 vCPUs (AMD EPYC), summing to 2.8 min.", "r²SCAN+rVV10 single point with band energies (18 atoms, 48 k-points, bands at 1 k-point): 14 s on 4 vCPUs (AMD EPYC).", "BoltzTraP2, band interpolation and Boltzmann transport (18 atoms, 7 bands, 495 irreducible k-points): 10 s on 4 vCPUs (AMD EPYC).", "Together these used 46 vCPU-minutes."]}}